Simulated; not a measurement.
{"formula": "Y2NiRu", "space_group": "Amm2", "property": "electric field gradients and quadrupole couplings", "method": {"name": "r²SCAN", "program": "our DFT code", "known_error": "In our tests on 74 crystals, 83 quadrupole couplings of various elements lay typically 10% from the measured ones, and within 25% four times in five, though small ones can be far off."}, "notes": ["The gradients are for atoms at rest. Vzz is the tensor's principal value of largest size. A coupling is the size of eQVzz/h, for the isotope's tabulated quadrupole moment Q (Stone, IAEA, INDC(NDS)-0833, 2021). A site's number counts its element's sites in the structure's order.", "The gradient at Ni is less sure than the known error says. In our repeats of gradients over 0.3 × 10²¹ V/m² that passed our other checks, our DFT code's and VASP's sizes differed by over a quarter at 17 of 48 sites of Ni and 12 of 44 of Ir, against 4% of all others."], "caution": "Some of these results are doubtful; see the notes after them.", "structure": {"cell": {"a": 3.988, "b": 4.042, "c": 10.398}, "sites": [["Y", "2a", 0, 0, 0], ["Y", "2b", 0.5, 0, 0.2881], ["Ni", "2a", 0, 0, 0.7107], ["Ru", "2b", 0.5, 0, 0.5818]], "relaxed_in": "r²SCAN", "starting_structure": "a calculated one from the Alexandria database"}, "values": {"sites": {"Y1": {"Vzz_1e21_V_per_m2": -3.32, "asymmetry": 0.04}, "Y2": {"Vzz_1e21_V_per_m2": 3.77, "asymmetry": 0.13}, "Ni": {"Vzz_1e21_V_per_m2": -1.53, "asymmetry": 0.08, "Vzz_axis": "along a", "isotope": "61Ni", "quadrupole_coupling_size_MHz": 6.01, "highest_NQR_line_MHz": 3.01}, "Ru": {"Vzz_1e21_V_per_m2": -3.62, "asymmetry": 0.8, "isotope": "101Ru", "quadrupole_coupling_size_MHz": 40.2, "highest_NQR_line_MHz": 11.0}}}, "ground_state": {"method": "r²SCAN", "program": "our DFT code", "energy_above_hull_meV_per_atom": 31, "magnetic_order": "none"}, "notes_on_the_results": {"notes": ["By Löwdin's projections, Ni's d orbitals hold 8.86 electrons, and dxy + dx²−y² − (dxz + dyz)/2 − dz² is +0.06, with z along the axis of Vzz. These counts move charge from anions to cations, so they compare only between sites with like neighbours, and to about 0.03 electron. A positive imbalance makes Vzz more positive, but uneven p orbitals, which aren't counted, often outweigh it.", "At Y1, Y2 and Ru, a coarser mesh of k-points may change the gradient by up to a quarter, or by 0.04 × 10²¹ V/m² where it is small.", "The remaining notes are on the crystal's structure and ground state.", "The crystal lies 31 meV per atom above another structure of this formula, one from OQMD in space group P4/mmm."]}, "run_times": {"this_property": ["Our DFT code, r²SCAN single point with electric field gradients, 2 runs (4 atoms): 31 s (4,480 k-points) and 80 s (12,160 k-points) on 16 vCPUs (Intel Xeon).", "Our DFT code, r²SCAN single point (4 atoms, 2,600 k-points): 60 s on 4 vCPUs (Intel Xeon).", "Together these used 34 vCPU-minutes."]}}